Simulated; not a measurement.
{"formula": "C15H12CuIN2O", "space_group": "P-1", "property": "orbital make-up of the electronic states", "method": {"name": "r²SCAN+rVV10, with Löwdin's projections of the states", "program": "our DFT code", "known_error": "In our tests on 61 crystals, our DFT code and VASP agreed within 0.05 eV on a centre and 1 point on a share nine times in ten, but another choice of orbitals often changes a share by 10 to 60% of itself, and typically moves a centre by 0.1 eV, or by 0.3 for an early metal's d and 0.7 for a metal's p."}, "notes": ["Our DFT code projects the states on free atoms' orbitals, made orthogonal by Löwdin's method, and our own script averages over energy, so counts and shares are approximate.", "A shell's centre is the mean energy of the middle 80% of its filled states, over all its element's atoms, and its marks are the means around their 10% and 90% points. Its count includes its share of the bonds, so a formally empty shell has one too.", "Energies are from the valence-band top, and states are counted down to −12 eV. A shell may have gaps between its marks, so its centre is a mean and needn't be a level. Weight in a distant band can pull a mark far out, and the centre too.", "The shares of the highest filled and the lowest empty state are means over any states that are degenerate with them. Those within 0.3 eV can differ, since a flatter band nearby can outweigh that state.", "The rest of the states lies in shells that aren't named, such as most elements' outer s, or in no orbital, as between the atoms. Most metals' empty p shells aren't projected on, so their neighbours' counts and shares take in part of that weight.", "These states are calculated without spin–orbit coupling, which would split I 5p.", "The remaining notes are on the crystal's structure and ground state.", "r²SCAN binds monovalent Cu in oxides too weakly against divalent Cu and the metal, by about 0.1 eV for each Cu atom in our test against measurement. So it makes Cu₂O unstable against CuO and Cu, though the real one is stable. r²SCAN binds monovalent Cu in halides too weakly against divalent Cu and the metal, by 0.3 to 0.5 eV for each Cu atom in our tests against measurement. So it makes the real CuCl, CuBr and CuI unstable, and halides with less Cu too stable.", "r²SCAN+rVV10 puts Cu's and Ag's filled d levels too high, so such a compound's gap is typically 0.6 to 1.1 eV too narrow, and can close."], "caution": "Some of these results are doubtful; see the notes after them.", "values": {"filled_shells": {"N 2p": {"electrons_per_atom": 3.1, "centre_eV": -6.19, "lower_mark_eV": -9.9, "upper_mark_eV": -2.0}, "H 1s": {"electrons_per_atom": 0.7, "centre_eV": -6.77, "lower_mark_eV": -10.4, "upper_mark_eV": -4.3}, "Cu 3d": {"electrons_per_atom": 9.7, "centre_eV": -1.43, "lower_mark_eV": -3.2, "upper_mark_eV": -0.5}, "C 2p": {"electrons_per_atom": 2.7, "centre_eV": -6.01, "lower_mark_eV": -10.1, "upper_mark_eV": -2.2}, "O 2p": {"electrons_per_atom": 4.6, "centre_eV": -5.09, "lower_mark_eV": -8.2, "upper_mark_eV": -2.3}, "I 5p": {"electrons_per_atom": 5.5, "centre_eV": -2.45, "lower_mark_eV": -4.0, "upper_mark_eV": -0.6}}, "shares_within_0.3_eV_of_the_valence_band_top_percent": {"Cu 3d": 56, "I 5p": 30, "N 2p": 6, "C 2p": 4, "the rest": 4}, "shares_within_0.3_eV_of_the_conduction_band_bottom_percent": {"C 2p": 55, "N 2p": 25, "O 2p": 8, "Cu 3d": 6, "I 5p": 3, "the rest": 3}, "shares_of_the_highest_filled_state_percent": {"Cu 3d": 56, "I 5p": 31, "N 2p": 6, "C 2p": 4, "the rest": 4}, "shares_of_the_lowest_empty_state_percent": {"C 2p": 56, "N 2p": 25, "O 2p": 6, "Cu 3d": 6, "I 5p": 2, "H 1s": 1, "the rest": 3}}, "structure": {"cell": {"a": 8.25, "b": 9.249, "c": 10.67, "alpha": 74.5, "beta": 74.32, "gamma": 64.46}, "sites": [["N", "2i", 0.1604, 0.2122, 0.2582], ["N", "2i", 0.26, 0.0373, 0.9803], ["H", "2i", 0.0196, 0.4796, 0.8461], ["H", "2i", 0.0339, 0.2363, 0.7781], ["H", "2i", 0.1251, 0.7311, 0.398], ["H", "2i", 0.1733, 0.9656, 0.8474], ["H", "2i", 0.2363, 0.8214, 0.9928], ["H", "2i", 0.2963, 0.4555, 0.5121], ["H", "2i", 0.3169, 0.4737, 0.0384], ["H", "2i", 0.3099, 0.2117, 0.4455], ["H", "2i", 0.407, 0.8587, 0.8612], ["H", "2i", 0.4266, 0.1178, 0.7191], ["H", "2i", 0.4673, 0.5276, 0.8054], ["H", "2i", 0.4782, 0.6493, 0.3499], ["Cu", "2i", 0.0757, 0.0603, 0.3934], ["C", "2i", 0.0434, 0.6427, 0.2689], ["C", "2i", 0.0525, 0.5076, 0.23], ["C", "2i", 0.1329, 0.6244, 0.369], ["C", "2i", 0.1528, 0.3523, 0.2925], ["C", "2i", 0.1962, 0.0437, 0.1116], ["C", "2i", 0.2088, 0.1897, 0.1364], ["C", "2i", 0.2295, 0.4699, 0.4324], ["C", "2i", 0.2379, 0.3333, 0.3958], ["C", "2i", 0.2695, 0.9141, 0.9159], ["C", "2i", 0.2862, 0.2644, 0.0111], ["C", "2i", 0.3187, 0.1649, 0.9191], ["C", "2i", 0.3401, 0.3962, 0.9698], ["C", "2i", 0.4017, 0.1943, 0.7893], ["C", "2i", 0.4244, 0.426, 0.8395], ["C", "2i", 0.4542, 0.3266, 0.7509], ["O", "2i", 0.1377, 0.9497, 0.1955], ["I", "2i", 0.2711, 0.8659, 0.564]], "relaxed_in": "r²SCAN+rVV10", "starting_structure": "a measured one from the Crystallography Open Database"}, "ground_state": {"method": "r²SCAN+rVV10", "program": "our DFT code", "energy_above_hull_meV_per_atom": 209, "magnetic_order": "none"}, "notes_on_the_results": {"notes": ["What a shell has below the lowest energy that is counted, as in the 2s bands of N, O and F, is left out, so its count can be short. That limit may run through a band here, so the marks and centres of H 1s and C 2p may depend on it."]}, "run_times": {"this_property": ["Our DFT code, r²SCAN+rVV10 single point with density of states (64 atoms, 48 k-points, 336-point k-mesh for the density of states): 3.0 min on 16 vCPUs (AMD EPYC)."]}}